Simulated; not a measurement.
{"formula": "C8H9F8N4NiP", "space_group": "P4/nmm", "property": "refractive index and optical absorption", "method": {"name": "r²SCAN+rVV10 by independent particles, moved to HSE06's gap, without excitons, local fields, phonons or spin–orbit coupling", "program": "dft", "known_error": "We have no test on magnets, and in our tests on 54 other crystals with direct gaps over 1.2 eV, it missed the refractive index measured below the gap by 3% on average."}, "notes": ["In a magnet one shift for all transitions is crude, and those within an ion's own shell, which colour many such crystals, are missing.", "The onsets share the error of HSE06's gap. In our tests on 44 magnetic insulators of 3d metals, HSE06 missed the measured gap, mostly an edge of absorption, by 0.7 eV on average, and was usually too wide.", "The remaining notes are on the crystal's structure and ground state.", "Without a U, the gap in r²SCAN+rVV10 of a compound with moments on an open d shell can be several times too narrow.", "r²SCAN+rVV10 can choose the wrong magnetic order, or give one to a crystal that really has none."], "caution": "Some of these results are doubtful; see the notes after them.", "structure": {"origin_choice": 2, "cell": {"a": 9.747, "c": 6.296}, "sites": [["Ni", "2a", 0.75, 0.25, 0], ["C", "16k", 0.0246, 0.5756, 0.1723], ["P", "2c", 0.25, 0.25, 0.4012], ["N", "8g", 0.1005, 0.8995, 0], ["H", "2b", 0.75, 0.25, 0.5], ["H", "16k", 0.0442, 0.6357, 0.3131], ["F", "2c", 0.25, 0.25, 0.1462], ["F", "2c", 0.25, 0.25, 0.6578], ["F", "4f", 0.75, 0.25, 0.3216], ["F", "8i", 0.25, 0.0832, 0.4023]], "relaxed_in": "r²SCAN+rVV10", "starting_structure": "a measured one from the Crystallography Open Database"}, "values": {"refractive_index_at_long_wavelengths": 1.65, "electronic_permittivity": 2.71, "refractive_index_at_589_nm": 1.68, "refractive_index_at_589_nm_by_polarisation": {"across c": 1.65, "along c": 1.73}, "birefringence_at_long_wavelengths": 0.078, "birefringence_at_589_nm": 0.082, "abbe_number": 29, "onset_of_direct_absorption_at_1_per_μm_eV": 3.83, "onset_above_band_gap_eV": 0.17, "onset_of_direct_absorption_at_10_per_μm_eV": 4.74, "direct_absorption_at_589_nm_per_μm": 0, "efficiency_of_an_ideal_solar_cell_0.5_μm_thick_by_direct_absorption_percent": 0.2}, "ground_state": {"method": "r²SCAN+rVV10", "program": "dft", "energy_above_hull_meV_per_atom": 182, "magnetic_order": "antiferromagnetic"}, "notes_on_the_results": {"notes": ["Every transition is moved up by 1.50 eV, which makes the least direct gap 3.66 eV, as in HSE06. That is also its band gap.", "The transition across r²SCAN+rVV10's least direct gap is forbidden or nearly so: its Kane energy 2|p|²/m is under 0.01 eV. The first transition at that point whose mean Kane energy is 1 eV or more lies 1.99 eV higher.", "Some polarisation reaches 1 per μm at 3.81 eV, but from 4.28 to 4.66 eV none does, and only at 5.09 eV do they all. By axis, it is first reached at 3.81 eV across c and 5.09 eV along c. In between, the strongest absorption falls back to 0.00 per μm, at 4.54 eV.", "Up to 11 eV, the mean ε₂, smoothed by 0.1 eV, has peaks of 1.3 at 4.9 eV, 5.4 at 5.8 eV, 2.9 at 7.0 eV and 1.6 at 9.1 eV.", "A weaker band lies below the main absorption, and the onset at 1 per μm may be either's."]}, "run_times": {"this_property": ["HSE06 single point with band energies (124 atoms, 4 k-points, bands at 1 k-point, spin-polarised): 51 s on 32 vCPUs (AMD EPYC).", "r²SCAN+rVV10 single point with independent-particle optics (124 atoms, 36 k-points, 18-point k-mesh for the optics, 593 bands, k·p interpolation between the k-points, spin-polarised): 3.3 min on 16 vCPUs (AMD EPYC).", "r²SCAN+rVV10 single point with independent-particle optics (124 atoms, 36 k-points, 1 k-point for the optics, 178 empty bands, spin-polarised): 2.5 min on 16 vCPUs (AMD EPYC).", "Together these used 2.0 vCPU-hours."]}}